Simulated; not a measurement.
{"formula": "Ag3SbSe4", "space_group": "Pmn2_1", "property": "point defect", "of": {"defect": "Se vacancy", "site_is_one_of": [["Se", "2a", 0, 0.0964, 0.5783], ["Se", "2a", 0, 0.8192, 0.0285], ["Se", "4b", 0.2454, 0.6238, 0.5025]]}, "method": {"name": "DD-RSH-CAM supercell at one k-point, with the atoms held where r²SCAN+rVV10 left them after a search in PBEsol, and corrected for its size", "program": "VASP 6.6.1, with our DFT code for the band gap and the permittivities, and pydefect 0.10.1 for the correction", "known_error": "Seven anion vacancies' levels were 0.2 eV from measured ones on average."}, "notes": ["Charges from +2 to 0 were calculated, in a supercell of 48 atoms whose images lie 10.2 Å apart. There, at one mean-value k-point, away from Γ, VASP relaxed eight defect structures with PBEsol, and then, with r²SCAN+rVV10, the best at each charge that the defect held. A relaxation stops, often at its first step in the second functional, once it is predicted to gain under 4 meV more in the first or 8 meV in the second, and that gain is counted. One that runs out of steps may have up to 50 meV left. The size correction (after Kumagai and Oba) uses a static permittivity of 11.6 to 12.3 by axis, from our DFT code's perturbation theory with r²SCAN. That functional gives this crystal a direct gap of only 0.37 eV, so the permittivity is a rough one, from a coarse k-mesh that avoids the points of high symmetry.", "Only the nearest neighbours are listed, so longer bonds may be left out.", "The remaining notes are on the crystal's structure and ground state.", "r²SCAN+rVV10 puts Cu's and Ag's filled d levels too high, so such a compound's gap is typically 0.6 to 1.1 eV too narrow, and can close."], "caution": "Some of these results are doubtful; see the notes after them.", "values": {"host_band_gap_eV": 1.08, "stable_charges": [0], "further_charges_may_be_stable": true, "transition_levels": []}, "structure": {"cell": {"a": 8.137, "b": 7.531, "c": 6.805}, "sites": [["Ag", "2a", 0, 0.1641, 0], ["Ag", "4b", 0.203, 0.2804, 0.3669], ["Sb", "2a", 0, 0.8039, 0.3981], ["Se", "2a", 0, 0.0964, 0.5783], ["Se", "2a", 0, 0.8192, 0.0285], ["Se", "4b", 0.2454, 0.6238, 0.5025]], "relaxed_in": "r²SCAN+rVV10", "starting_structure": "a guess, made by putting other elements into another crystal's structure, and relaxing or resizing it with learned potentials"}, "ground_state": {"method": "r²SCAN+rVV10", "program": "our DFT code", "energy_above_hull_meV_per_atom": 46, "magnetic_order": "none"}, "notes_on_the_results": {"notes": ["Those differ slightly, which adds to the error of any difference between the runs, and can by itself fail a check.", "From another starting structure this defect rearranged the whole cell, so a lower form exists, its energies are upper limits, and its levels may be wrong.", "VASP then ran DD-RSH-CAM on one of the defect's structures and on the perfect cell, with the atoms held. Those are the states that were stable in r²SCAN or might become so, and the hybrid hasn't tested any other charge. The valence-band top is the perfect cell's highest level, moved by r²SCAN's step from its k-point to the true top, and the gap of 1.1 eV is DD-RSH-CAM's by our DFT code. These values leave out spin–orbit coupling, which hardly changes the ground state's gap. DD-RSH-CAM's share of exact exchange falls from 100% at short range to 10% at long range, which is the inverse of the crystal's electronic permittivity, and is half way between at 0.4 Å.", "The defect is neutral at every Fermi level, with no level found in the gap. No positive state was found to be stable in the gap. No negative state was found to be stable in the gap.", "Counting from the valence-band top, the study from r²SCAN+rVV10's energies, in HSE06's gap of 0.9 eV, has no level in the gap.", "At a charge of 0, one Ag atom nearby moves 1.2 Å away from the site, and then has 3 Se at 2.53 to 2.70 Å and 1 Ag at 3.04 Å, while one other Ag atom moves 1.2 Å away from the site.", "At a charge of 0, DD-RSH-CAM leaves a force of 1.0 eV/Å, net of any in the perfect cell, on an atom, so that state might gain up to some tenths of an eV by relaxing.", "At a charge of 0 at least one starting structure didn't settle, or rearranged the whole cell, and is left out. It didn't settle on every site, so a lower one may have been missed. No run was made at a negative charge, since the search stops where PBEsol shows no level of the defect's own for more electrons, so such a state isn't ruled out.", "The remaining notes are on the crystal's structure and ground state.", "The crystal's relaxation moved far from the starting structure.", "The ground state's band edges weren't searched for again with spin–orbit coupling, so its gap with that may be too wide."]}, "run_times": {"this_property": ["Our DFT code, r²SCAN DFPT permittivity and Born charges with their ground state (16 atoms, 96 k-points, further k-points of its own for the field's response): 2.5 min on 16 vCPUs (AMD EPYC).", "Our DFT code, RPA@r²SCAN dielectric matrix at one q-point with its ground state (16 atoms, 2 k-points, 1,740 empty bands, 150 eV screening cutoff): 56 s on 16 vCPUs (AMD EPYC).", "Our DFT code, DD-RSH-CAM single point (16 atoms, 36 k-points): 4.7 min on 16 vCPUs (AMD EPYC).", "Our DFT code, DD-RSH-CAM's screened stand-in single point with band energies (16 atoms, 36 k-points, bands at 1 k-point): 4.9 min on 16 vCPUs (Intel Xeon).", "Our DFT code, r²SCAN single point, 2 runs (16 atoms): 21 s (24 k-points) and 41 s (96 k-points) on 4 vCPUs (AMD EPYC).", "Our DFT code, r²SCAN single point with band energies (16 atoms, 54 k-points, bands at 63 k-points): 28 s on 16 vCPUs (AMD EPYC).", "Our DFT code, r²SCAN single point with band energies, 2 runs (16 atoms, 54 k-points): 34 s (bands at 9 k-points) and 35 s (bands at 7 k-points) on 4 vCPUs (AMD EPYC).", "Our DFT code, HSE06 single point with band energies (16 atoms, 36 k-points, bands at 2 k-points): 5.0 min on 16 vCPUs (AMD EPYC).", "Our DFT code, HSE06 single point (16 atoms, 36 k-points): 5.2 min on 16 vCPUs (AMD EPYC).", "Our DFT code, r²SCAN single point with band energies (16 atoms, 54 k-points, bands at 4 k-points): 24 s on 4 vCPUs (AMD EPYC).", "Our DFT code, r²SCAN DFPT permittivity and Born charges with their ground state (16 atoms, 24 k-points): 6.6 min on 16 vCPUs (AMD EPYC).", "Our DFT code, r²SCAN DFPT Γ-point phonons with their ground state (16 atoms, 24 k-points): 52 min on 16 vCPUs (AMD EPYC).", "pydefect, finite-size charge corrections, 6 runs: 2 to 3 s each on 4 vCPUs (AMD EPYC), summing to 16 s.", "Its runs, timed or not, include those on the perfect crystal, and the semilocal search for the defect's structures."]}}